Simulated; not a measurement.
{"formula": "Pb2OsO5", "space_group": "Immm", "property": "relaxed structure and formation energy", "method": {"name": "r²SCAN", "program": "dft", "known_error": "On oxides and halides in our tests, it missed measured formation enthalpies by 0.07 eV per atom and volumes by 1% on average. Its competing phases and elements may have used any of our builds. Put on one zero, their energies agreed within 0.13 meV per atom in nine of ten, but about one magnetic run in fifty ended in another state."}, "notes": ["A learned potential took the relaxation's first steps, and DFT finished it. No distortion of lower symmetry was looked for, except any that an order of spins or orbitals brings, so the crystal may be unstable against one.", "The values with spin–orbit coupling rest on a further run, with no atom moved and the spins started along c. All the others leave it out. In our tests on four compounds of Pb, formation energies lay 0.12 eV per atom below measured enthalpies on average without the coupling, and 0.03 below with it.", "The hull is built from a list of measured and predicted phases of these elements, in the same method. Most of those were relaxed by a learned potential and then loosely by DFT, which in a few left the potential's cell as it was.", "In our tests the cohesive energies of 22 transition metals missed by 0.4 eV per atom on average, and a compound carries its elements' errors in proportion.", "Without spin–orbit coupling, which lowers free atoms of Tl, Pb, Bi and Po, the cohesive energy is too high.", "The states at the Fermi level are averaged over about 0.1 eV.", "A label such as O1 counts that element's sites, in the structure's order.", "The formation energy is relative to fcc Pb, hcp Os and O₂ molecules.", "Our list of phases has no other structure of this formula, so none was compared.", "Without a U, r²SCAN can turn an insulating oxide or halide with moments into a metal.", "The magnetic orders were compared without spin–orbit coupling, which is strong on Os, and can change which is lowest.", "r²SCAN can give a metal moments that are too large, or that the real one lacks, and can choose the wrong order."], "structure": {"cell": {"a": 3.818, "b": 5.825, "c": 10.287}, "sites": [["Pb", "4i", 0, 0, 0.331], ["Os", "2a", 0, 0, 0], ["O", "2b", 0, 0.5, 0.5], ["O", "8l", 0, 0.227, 0.1369]], "relaxed_in": "r²SCAN", "before_relaxation": {"source": "a guess, made by putting other elements into another crystal's structure, and relaxing or resizing it with learned potentials", "space_group": "Immm", "cell": {"a": 3.805, "b": 5.774, "c": 10.263}, "sites": [["Pb", "4i", 0, 0, 0.3341], ["Os", "2a", 0, 0, 0], ["O", "2b", 0, 0.5, 0.5], ["O", "8l", 0, 0.2274, 0.1385]]}}, "values": {"formation_energy_eV_per_atom": -1.216, "energy_above_hull_meV_per_atom": 0, "cohesive_energy_eV_per_atom": 4.71, "band_gap_eV": 0.0, "states_at_fermi_level_per_eV_per_atom": 0.38, "unenhanced_sommerfeld_coefficient_mJ_per_K2_per_mol_of_atoms": 0.89, "density_g_per_cm3": 9.94, "volume_Å3_per_atom": 14.3, "magnetic_order": "antiferromagnetic", "kind_of_order_is_decided_in_this_method": true, "net_moment_μB_per_formula_unit": 0.0, "formation_energy_with_spin_orbit_eV_per_atom": -1.148, "band_gap_with_spin_orbit_eV": 0.0, "states_at_fermi_level_with_spin_orbit_per_eV_per_atom": 0.38, "dimensions_of_bonding": 3, "is_polar": false, "nearest_neighbours_Å": {"Os–O": 1.91, "Pb–O": 2.4}, "neighbours": {"Pb": "6 O (2 at 2.40 and 4 at 2.51 Å) [distorted PbO₆ trigonal prism]", "Os": "6 O (2 at 1.91 and 4 at 1.93 Å) [OsO₆ octahedron, angles 86 to 94°]", "O1": "2 Os at 1.91 Å (180° apart)", "O2": "1 Os at 1.93 Å and 3 Pb (1 at 2.40 and 2 at 2.51 Å)"}, "shortest_distances_of_other_pairs_Å": {"Pb–Os": 3.41, "Pb–Pb": 3.48, "Os–Os": 3.82}, "lowest_mixture_of_other_formulas": [{"formula": "Pb11Os4O24", "space_group": "C2/c", "share_of_atoms": 0.625, "formation_energy_eV_per_atom": -1.207, "structure_is_by_analogy": true}, {"formula": "Pb14Os10O39", "space_group": "Amm2", "share_of_atoms": 0.202, "formation_energy_eV_per_atom": -1.251, "structure_is_by_analogy": true}, {"formula": "PbOsO4", "space_group": "P2_1/c", "share_of_atoms": 0.173, "formation_energy_eV_per_atom": -1.198, "structure_is_by_analogy": true}], "energy_above_that_mixture_meV_per_atom": -2}, "notes_on_the_results": {"notes": ["Through its 6 O, Pb shares edges with 6 Pb and 1 Os, and corners with 4 Os. Through its 6 O, Os shares edges with 2 Pb, and corners with 8 Pb and 2 Os (Os–O–Os 180°).", "The relaxed crystal is itself among the listed phases, one built by analogy with a form of Pb₂PuO₅."]}, "run_times": {"relaxation_and_ground_state": ["The learned potential PET-MAD, first guess at the structure, which DFT may not use (8 atoms): 10 s on 4 vCPUs (Intel Xeon).", "r²SCAN single point, 8 runs: from 5 s (8 atoms, 160 k-points, light settings) to 13 s (16 atoms, 80 k-points, spin-polarised, light settings) on 4 vCPUs, summing to 73 s.", "r²SCAN single point, 6 runs (spin-polarised): from 7 s (16 atoms, 120 k-points, light settings) to 34 s (16 atoms, 448 k-points) on 16 vCPUs, summing to 99 s.", "r²SCAN relaxation, 3 runs (spin-polarised): from 10 s (8 atoms, 320 k-points, 6 steps) to 22 s (16 atoms, 180 k-points, 5 steps) on 16 vCPUs (AMD EPYC), summing to 47 s.", "r²SCAN single point with band energies (16 atoms, 448 k-points, bands at 302 k-points, spin-polarised): 25 s on 16 vCPUs (AMD EPYC).", "r²SCAN single point with density of states (16 atoms, 84 k-points, 672-point k-mesh for the density of states, spin-polarised): 49 s on 16 vCPUs (Intel Xeon).", "r²SCAN+SOC single point with density of states (16 atoms, 84 k-points, 672-point k-mesh for the density of states): 90 s on 16 vCPUs (Intel Xeon).", "Together these used 88 vCPU-minutes."]}}